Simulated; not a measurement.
{"formula": "Sc5Pt4Sn", "space_group": "P4/mmm", "property": "plasma frequency and Fermi velocity", "method": {"name": "r²SCAN", "program": "The DFT code and BoltzTraP2 26.3.1", "known_error": "In our tests on 28 metals, its plasma frequencies missed the measured ones by 13% in the median and were mostly too high, most of all in the magnets Fe and FeSn, at 1.7 and 2.6 times the measured."}, "notes": ["BoltzTraP2 interpolated the bands from 1848 irreducible k-points. The sums over the Fermi surface are at 300 K, without spin–orbit coupling. The plasma frequency is Drude's, unscreened. All electrons are taken to have one mean free path λ, which isn't calculated. Correlations that make electrons heavier are left out."], "structure": {"cell": {"a": 3.277, "c": 17.481}, "sites": [["Sc", "1a", 0, 0, 0], ["Sc", "2g", 0, 0, 0.187], ["Sc", "2g", 0, 0, 0.3747], ["Pt", "2h", 0.5, 0.5, 0.0926], ["Pt", "2h", 0.5, 0.5, 0.28], ["Sn", "1d", 0.5, 0.5, 0.5]], "relaxed_in": "r²SCAN", "starting_structure": "a calculated one from the Alexandria database"}, "values": {"plasma_frequency_eV": 4.89, "rms_fermi_velocity_1e5_m_per_s": 5.49, "resistivity_times_mean_free_path_1e-16_ohm_m2": 12.8, "lowest_plasma_frequency_eV": 2.41, "highest_plasma_frequency_eV": 5.74, "resistivity_times_mean_free_path_along_best_axis_1e-16_ohm_m2": 9.73, "resistivity_times_mean_free_path_along_worst_axis_1e-16_ohm_m2": 34.5}, "ground_state": {"method": "r²SCAN", "program": "dft", "energy_above_hull_meV_per_atom": 55, "magnetic_order": "none"}, "notes_on_the_results": {"notes": ["The plasma frequency is 5.74 eV in the ab plane and 2.41 along c, with a root mean square of 4.89. On their own k-mesh, these sums have 0.57 states per eV and atom at the Fermi level.", "The resistivity times λ is 9.73 × 10⁻¹⁶ Ω m² in the ab plane and 34.5 along c, with a harmonic mean of 12.8."]}, "run_times": {"this_property": ["r²SCAN single point with band energies (10 atoms, 288 k-points, bands at 56 k-points): 23 s on 4 vCPUs (AMD EPYC).", "r²SCAN single point with band energies, 9 runs (10 atoms, 288 k-points): from 10 s (bands at 128 k-points) to 27 s (bands at 924 k-points) on 16 vCPUs (AMD EPYC), summing to 3.1 min.", "BoltzTraP2, band interpolation and Boltzmann transport, 5 runs (10 atoms, 9 bands): from 9 s (128 irreducible k-points) to 41 s (1,848 irreducible k-points) on 4 vCPUs (AMD EPYC), summing to 88 s.", "Together these used 56 vCPU-minutes."]}}